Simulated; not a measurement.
{"formula": "C15H6BrF4N", "space_group": "P-1", "property": "electric field gradients and quadrupole couplings", "method": {"name": "r²SCAN+rVV10", "program": "dft", "known_error": "In our tests on 74 crystals, 83 quadrupole couplings of various elements lay typically 10% from the measured ones, and within 25% four times in five, though small ones can be far off."}, "notes": ["The gradients are for atoms at rest. Vzz is the tensor's principal value of largest size. A coupling is the size of eQVzz/h, for the isotope's tabulated quadrupole moment Q (Stone, IAEA, INDC(NDS)-0833, 2021). A site's number counts its element's sites in the structure's order.", "Our tests had no ²H, and no ¹⁴N in a molecule. Where water or a CH₃, NH₃ or NH₄ group turns, a measured coupling is an average, and can be far smaller.", "The remaining notes are on the crystal's structure and ground state.", "In a crystal of molecules, the gap in r²SCAN+rVV10 was typically 35 to 45% narrower than by G₀W₀ in our tests."], "caution": "Some of these results are doubtful; see the notes after them.", "structure": {"cell": {"a": 7.783, "b": 8.098, "c": 10.064, "alpha": 89.84, "beta": 95.41, "gamma": 107.82}, "sites": [["C", "2i", -0.0013, 0.4351, 0.1871], ["C", "2i", -0.0009, 0.2248, 0.0154], ["C", "2i", 0.0377, 0.3754, 0.6306], ["C", "2i", 0.0412, 0.1875, 0.4396], ["C", "2i", 0.0934, 0.7023, 0.9033], ["C", "2i", 0.1074, 0.4966, 0.7293], ["C", "2i", 0.1248, 0.1065, 0.3569], ["C", "2i", 0.1363, 0.3009, 0.5456], ["C", "2i", 0.1888, 0.4996, 0.1919], ["C", "2i", 0.1886, 0.288, 0.0238], ["C", "2i", 0.2827, 0.4268, 0.1124], ["C", "2i", 0.2893, 0.2133, 0.9452], ["C", "2i", 0.3107, 0.1353, 0.3747], ["C", "2i", 0.3234, 0.3264, 0.5612], ["C", "2i", 0.4084, 0.2472, 0.4786], ["H", "2i", 0.0741, 0.8802, 0.0542], ["H", "2i", 0.1084, 0.6753, 0.3908], ["H", "2i", 0.2401, 0.7535, 0.9089], ["H", "2i", 0.2528, 0.5537, 0.7491], ["H", "2i", 0.2646, 0.608, 0.2579], ["H", "2i", 0.4291, 0.4769, 0.1175], ["N", "2i", 0.3766, 0.155, 0.884], ["Br", "2i", 0.4266, 0.0261, 0.2649], ["F", "2i", 0.0229, -0.0025, 0.2607], ["F", "2i", 0.1384, 0.847, 0.5833], ["F", "2i", 0.412, 0.7182, 0.5004], ["F", "2i", 0.4287, 0.4309, 0.6593]], "relaxed_in": "r²SCAN+rVV10", "starting_structure": "a measured one from the Crystallography Open Database"}, "values": {"sites": {"C1": {"Vzz_1e21_V_per_m2": 3.15, "asymmetry": 0.21}, "C2": {"Vzz_1e21_V_per_m2": 3.1, "asymmetry": 0.28}, "C3": {"Vzz_1e21_V_per_m2": 2.42, "asymmetry": 0.79}, "C4": {"Vzz_1e21_V_per_m2": 4.06, "asymmetry": 0.62}, "C5": {"Vzz_1e21_V_per_m2": 3.0, "asymmetry": 0.12}, "C6": {"Vzz_1e21_V_per_m2": 2.89, "asymmetry": 0.35}, "C7": {"Vzz_1e21_V_per_m2": 4.06, "asymmetry": 0.5}, "C8": {"Vzz_1e21_V_per_m2": 1.42, "asymmetry": 0.19}, "C9": {"Vzz_1e21_V_per_m2": 2.92, "asymmetry": 0.07}, "C10": {"Vzz_1e21_V_per_m2": -2.01, "asymmetry": 0.15}, "C11": {"Vzz_1e21_V_per_m2": 2.95, "asymmetry": 0.28}, "C12": {"Vzz_1e21_V_per_m2": -3.66, "asymmetry": 0.04}, "C13": {"Vzz_1e21_V_per_m2": 2.14, "asymmetry": 0.83}, "C14": {"Vzz_1e21_V_per_m2": 4.27, "asymmetry": 0.55}, "C15": {"Vzz_1e21_V_per_m2": 4.13, "asymmetry": 0.51}, "H1": {"Vzz_1e21_V_per_m2": 2.85, "asymmetry": 0.06, "isotope": "2H", "quadrupole_coupling_size_MHz": 0.197, "highest_NQR_line_MHz": 0.151}, "H2": {"Vzz_1e21_V_per_m2": 2.82, "asymmetry": 0.09, "isotope": "2H", "quadrupole_coupling_size_MHz": 0.195, "highest_NQR_line_MHz": 0.151}, "H3": {"Vzz_1e21_V_per_m2": 2.83, "asymmetry": 0.07, "isotope": "2H", "quadrupole_coupling_size_MHz": 0.196, "highest_NQR_line_MHz": 0.15}, "H4": {"Vzz_1e21_V_per_m2": 2.86, "asymmetry": 0.08, "isotope": "2H", "quadrupole_coupling_size_MHz": 0.198, "highest_NQR_line_MHz": 0.152}, "H5": {"Vzz_1e21_V_per_m2": 2.87, "asymmetry": 0.07, "isotope": "2H", "quadrupole_coupling_size_MHz": 0.199, "highest_NQR_line_MHz": 0.152}, "H6": {"Vzz_1e21_V_per_m2": 2.89, "asymmetry": 0.06, "isotope": "2H", "quadrupole_coupling_size_MHz": 0.2, "highest_NQR_line_MHz": 0.153}, "N": {"Vzz_1e21_V_per_m2": -7.76, "asymmetry": 0.15, "isotope": "14N", "quadrupole_coupling_size_MHz": 3.84, "highest_NQR_line_MHz": 3.03}, "Br": {"Vzz_1e21_V_per_m2": 84.7, "asymmetry": 0.13, "Vzz_axis": "towards a neighbouring C", "isotope": "79Br", "quadrupole_coupling_size_MHz": 632, "highest_NQR_line_MHz": 317}, "F1": {"Vzz_1e21_V_per_m2": 28.7, "asymmetry": 0.14}, "F2": {"Vzz_1e21_V_per_m2": 28.3, "asymmetry": 0.16}, "F3": {"Vzz_1e21_V_per_m2": 28.7, "asymmetry": 0.14}, "F4": {"Vzz_1e21_V_per_m2": 28.2, "asymmetry": 0.16}}}, "ground_state": {"method": "r²SCAN+rVV10", "program": "dft", "energy_above_hull_meV_per_atom": 368, "magnetic_order": "none"}, "notes_on_the_results": {"notes": ["By Löwdin's projections, Br's p orbital along the axis of Vzz holds 1.11 electrons, and the two across it 1.93 each on average. These counts move charge from anions to cations, so they compare only between sites with like neighbours, and to about 0.03 electron. In our tests such counts followed large changes of a gradient, but not always those of about 10%.", "Where the asymmetry is near 1, Vzz's sign and axis say little."]}, "run_times": {"this_property": ["r²SCAN+rVV10 single point with electric field gradients (54 atoms, 75 k-points): 33 s on 16 vCPUs (Intel Xeon).", "r²SCAN+rVV10 single point (54 atoms, 75 k-points): 56 s on 16 vCPUs (Intel Xeon).", "Together these used 24 vCPU-minutes."]}}